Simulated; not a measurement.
{"material": "amorphous Ge₄₇In₁₃Te₄₀", "family": "selector and phase-change alloys", "design": {"base": "Ge", "second": "In", "second_percent": 13, "third": "Te", "third_percent": 40, "fourth": null, "fourth_percent": 0}, "nominal_atomic_percent": {"Ge": 47.0, "In": 13.0, "Te": 40.0}, "method": "One cell of this glass, which learned potentials quenched from the melt and DFT then relaxed. One cell's values scatter about the glass's. The melts were cooled under a load, which was chosen to bring six trial glasses near their measured densities. So fast a quench leaves more disorder than a real glass has, and the composition may really crystallise or unmix. VASP then calculated the cells in r²SCAN+rVV10 at one k-point, without spin. A cell counts as relaxed if no force is over 0.15 eV/Å. A learned potential proposes how the ions follow a strain or a field, and directions in which it slides are pinned. That can leave one cell's modulus a fifth too high. The moduli are Voigt's averages, an upper bound. Neighbours are counted within 0.4 Å of the sum of their covalent radii but not across four-membered rings, and their means are over the atoms. The mean bond length averages each kind of bond's median. The formation energy is from the elements' crystals and molecules, whose runs had their own cutoff and k-meshes, with no correction. The electrons' responses are plain r²SCAN's. The spectrum is of independent electrons on a finer mesh, with the empty bands raised by HSE06's shift. Tauc's line is fitted where α is 100,000 to 400,000 per cm. The index is at 1550 nm, from that spectrum alone. The index leaves out the defects' absorption, below the Tauc gap or under 0.25 eV in r²SCAN. A nearly gapless cell's index can be a fifth from the others'.", "check_against_measurements": {"summary": "Against measurements on chalcogenide films and glasses, this method's mean error, and its root-mean-square error in a change, were: density 3% low and 4% (32 cases, and 1 with no value); Young's modulus 14% low and 20% (32 cases); index 7% high and 11% (18 cases); dielectric constant κ 4% high and 24% (8 cases, and 2 with no value); Tauc gap 22% low and 29% (27 cases). Over amorphous materials of all sorts, they were 1% high and 2% for 50 bond lengths, and 1% high and 13% for 53 coordination numbers. Between like materials the Tauc gap did no better than predicting no change. There were too few cases to judge dielectric constant κ. No formation energy or thermal conductivity was compared.", "properties": {"density": {"bar": "met", "least_change_taken_as_resolved": "10%"}, "Young's modulus": {"bar": "missed, with an error in a change of 20%, against a bar of 13% and 44% for predicting no change", "least_change_taken_as_resolved": "22%"}, "refractive index": {"bar": "missed, with an error in a change of 11%, against a bar of 3.5% and 22% for predicting no change", "least_change_taken_as_resolved": "13%"}, "mean bond length": {"bar": "missed, with an error in a change of 2.7% among films, against a bar of 2% and 22% for predicting no change", "least_change_taken_as_resolved": "4%"}, "mean coordination number": {"bar": "missed, with an error in a change of 13% (15% among films), against a bar of 10% and 69% for predicting no change", "least_change_taken_as_resolved": "17%"}}, "failed": {"Tauc gap, between like materials": "an error in a change of 29%, against a bar of 9% and 24% for predicting no change"}}, "atoms_in_the_cell": {"Ge": 46, "In": 12, "Te": 39}, "density_g_per_cm3": 5.702, "youngs_modulus_gpa": 41.397, "mean_coordination": 3.278, "mean_bond_length_angstrom": 2.695, "formation_energy_ev_per_atom": -0.006, "bulk_modulus_gpa": 28.245, "shear_modulus_gpa": 16.483, "failures": [], "structure_from_the_learned_potential": {"cubic_cell_side_angstrom": 14.177, "positions_angstrom": {"Ge": [[12.51, 2.291, 4.81], [13.955, 5.095, 1.532], [10.952, 3.019, 3.004], [9.992, 13.113, 13.702], [2.158, 8.748, 1.902], [6.129, 13.743, 4.274], [0.601, 5.732, 13.421], [8.966, 0.516, 6.656], [13.151, 14.022, 1.033], [2.107, 7.667, 13.819], [12.138, 2.821, 8.959], [1.877, 6.988, 8.115], [10.782, 6.932, 3.838], [3.458, 6.786, 10.07], [13.07, 7.071, 2.731], [4.117, 6.06, 1.198], [7.628, 3.754, 5.193], [5.403, 4.855, 4.63], [5.924, 9.03, 8.006], [0.864, 12.361, 0.323], [13.531, 2.404, 11.378], [3.577, 4.514, 11.034], [5.241, 12.03, 5.902], [3.821, 8.149, 12.064], [7.883, 12.641, 10.801], [6.117, 7.251, 12.644], [2.186, 14.168, 13.228], [11.759, 10.571, 10.631], [10.876, 13.269, 1.824], [10.406, 0.726, 11.936], [13.208, 1.929, 13.847], [0.173, 12.538, 5.545], [9.523, 1.064, 2.685], [10.065, 4.941, 13.953], [11.66, 7.847, 5.997], [11.554, 4.991, 10.15], [12.89, 6.294, 11.869], [9.416, 4.819, 3.713], [12.002, 3.715, 0.899], [13.882, 9.33, 1.9], [13.933, 4.461, 5.944], [2.541, 12.528, 2.234], [12.914, 0.013, 8.225], [7.9, 1.329, 4.577], [9.414, 1.974, 8.666], [1.426, 3.781, 12.123]], "In": [[5.285, 9.54, 3.945], [11.659, 10.796, 2.649], [2.103, 1.685, 8.996], [2.487, 11.086, 8.813], [8.761, 10.492, 4.998], [8.002, 5.281, 1.53], [1.09, 3.647, 3.496], [6.163, 0.029, 0.111], [5.979, 11.325, 9.495], [11.455, 7.188, 8.607], [3.567, 5.01, 7.115], [8.652, 7.385, 11.678]], "Te": [[11.36, 4.286, 6.566], [3.259, 7.063, 3.61], [0.12, 9.435, 13.45], [5.605, 4.63, 12.686], [5.99, 6.755, 9.292], [13.832, 8.07, 10.156], [9.274, 4.515, 11.396], [7.932, 12.321, 7.107], [6.36, 7.66, 1.113], [9.54, 8.804, 2.49], [11.367, 10.949, 13.283], [2.498, 11.512, 4.655], [10.439, 12.919, 9.978], [1.731, 2.382, 0.181], [4.268, 13.229, 8.152], [8.339, 1.81, 0.456], [11.046, 7.38, 13.516], [7.628, 11.888, 13.378], [7.855, 1.145, 10.858], [0.872, 0.779, 6.649], [3.958, 10.544, 1.168], [14.147, 7.295, 5.223], [4.581, 2.968, 9.125], [5.546, 3.919, 2.122], [11.525, 10.49, 5.632], [3.482, 2.925, 5.064], [4.395, 0.337, 2.359], [7.441, 8.204, 6.001], [11.419, 14.141, 5.847], [3.727, 10.703, 11.4], [7.984, 4.033, 7.798], [4.494, 0.482, 12.098], [0.186, 0.751, 3.204], [0.704, 0.096, 10.981], [7.502, 11.947, 2.913], [14.017, 11.326, 8.026], [3.44, 9.041, 7.049], [0.554, 4.196, 8.589], [9.542, 9.132, 9.654]]}}, "structure_relaxed_by_dft": {"cubic_cell_side_angstrom": 14.134, "positions_angstrom": {"Ge": [[12.558, 2.487, 4.777], [13.975, 5.046, 1.552], [10.88, 3.049, 3.005], [9.968, 13.134, 13.668], [2.095, 8.663, 1.874], [6.009, 13.794, 4.304], [0.586, 5.64, 13.324], [8.84, 0.539, 6.645], [13.145, 13.961, 1.155], [2.1, 7.527, 13.776], [12.348, 2.937, 8.942], [1.747, 6.665, 8.04], [10.717, 6.978, 3.689], [3.346, 6.652, 10.039], [12.988, 7.093, 2.558], [4.069, 6.026, 1.199], [7.671, 3.828, 5.2], [5.368, 4.753, 4.702], [5.797, 8.886, 7.9], [0.824, 12.271, 0.284], [13.409, 2.291, 11.484], [3.583, 4.381, 11.049], [5.253, 12.011, 5.93], [3.77, 8.054, 12.013], [7.915, 12.504, 10.729], [6.098, 7.231, 12.618], [2.191, 14.111, 13.251], [11.794, 10.545, 10.522], [10.818, 13.33, 1.87], [10.311, 0.747, 11.841], [13.205, 1.905, 13.958], [0.116, 12.677, 5.448], [9.427, 1.12, 2.698], [10.053, 4.959, 13.881], [11.501, 7.942, 5.864], [11.483, 5.027, 10.062], [12.882, 6.3, 11.728], [9.368, 4.863, 3.649], [11.962, 3.739, 0.926], [13.786, 9.352, 1.812], [0.334, 5.1, 6.08], [2.486, 12.402, 2.241], [12.788, 0.206, 8.255], [7.808, 1.4, 4.566], [9.444, 1.939, 8.666], [1.371, 3.659, 12.047]], "In": [[4.97, 9.508, 4.097], [11.589, 10.839, 2.602], [2.313, 1.419, 9.042], [2.398, 10.966, 8.82], [8.615, 10.401, 4.915], [7.939, 5.278, 1.469], [1.027, 3.574, 3.747], [6.139, 14.031, 0.15], [5.958, 11.12, 9.51], [11.352, 7.243, 8.491], [3.571, 4.832, 7.033], [8.638, 7.372, 11.653]], "Te": [[11.822, 4.459, 6.43], [3.097, 6.932, 3.61], [0.165, 9.373, 13.336], [5.632, 4.582, 12.694], [5.847, 6.59, 9.148], [13.769, 8.051, 9.993], [9.201, 4.489, 11.318], [7.851, 12.246, 7.087], [6.335, 7.67, 1.109], [9.482, 8.873, 2.352], [11.645, 11.19, 13.178], [2.372, 11.402, 4.671], [10.448, 12.902, 9.867], [1.763, 2.375, 0.274], [4.244, 13.127, 8.247], [8.21, 1.817, 0.478], [11.038, 7.412, 13.399], [7.686, 11.757, 13.349], [7.747, 1.045, 10.812], [0.812, 0.924, 6.693], [3.972, 10.406, 1.175], [14.015, 7.649, 5.026], [4.722, 2.939, 9.073], [5.48, 3.912, 2.14], [11.377, 10.591, 5.556], [3.589, 2.624, 5.109], [4.305, 0.279, 2.334], [7.401, 8.054, 5.95], [11.365, 0.192, 5.86], [3.699, 10.624, 11.442], [8.306, 4.183, 7.757], [4.484, 0.42, 12.072], [0.593, 0.588, 3.139], [0.684, 0.03, 11.021], [7.378, 11.969, 2.934], [13.895, 11.366, 8.017], [3.266, 8.901, 7.015], [0.747, 4.003, 8.922], [9.421, 9.15, 9.603]]}}, "run_times": ["melt and quench on a learned NEP in LAMMPS, and an anneal on PET-MAD-S 1.6, 6 runs (97 to 103 atoms): 1,069 to 1,330 s each on 4 vCPUs (AMD EPYC).", "r²SCAN+rVV10 relaxation in VASP, 6 runs (97 to 103 atoms): 440 to 2,331 s each on 16 vCPUs (AMD EPYC, Intel Xeon).", "r²SCAN response to a field in VASP, 3 runs (97 to 103 atoms): 3,294 to 4,899 s each on 16 vCPUs (AMD EPYC).", "r²SCAN+rVV10 force constants in VASP, 3 runs (97 to 103 atoms): 457 to 509 s each on 16 vCPUs (AMD EPYC, Intel Xeon).", "r²SCAN+rVV10 elastic constants in VASP, 6 runs (97 to 103 atoms): 763 to 2,079 s each on 16 vCPUs (AMD EPYC, Intel Xeon).", "HSE06 levels in VASP, 4 runs (97 to 103 atoms): 139 to 281 s each on 16 vCPUs (AMD EPYC, Intel Xeon).", "r²SCAN optical spectrum in VASP, 4 runs (97 to 103 atoms): 419 to 649 s each on 16 vCPUs (AMD EPYC, Intel Xeon).", "r²SCAN response to a field in VASP, with no result: 65 s on 16 vCPUs (Intel Xeon)."]}